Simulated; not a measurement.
{"series": "Responses to fields and strains: Hf0.5Zr0.5O2 with n Ge on cation sites and 1 uncompensated anion vacancy, in a cell of 32 formula units, stress-free", "what_changes": "the number n", "about": "These values are gathered from the members' own records, and the series may have further members that aren't given here. A pair of members is compared in the methods that have both. The methods disagree on it if two put it in opposite orders, each by more than any stated margin, and it's otherwise too close to tell if one is within that margin. Signs are counted likewise. A percentage is null where the mean size is within the margin. Agreement between methods doesn't show that they're right.", "quantities": [{"quantity": "the polar phase's mean static permittivity", "methods_and_checks": ["DFT, for one domain at 0 K, from structures that the learned potential PET-MAD proposed. Each functional has its own relaxations. Against measurements, the static permittivity of stress-free cells in r²SCAN+rVV10 had errors of −31 to +145% (8 values) in HfO2 and its alloys and −11 to +27% (6 values) in ZrO2 and its alloys."], "members": [{"member": "n = 0 (Hf16Zr16O63)", "r²SCAN+rVV10": 22.9, "r²SCAN": 23.6, "PBEsol": 24.2, "LDA": 22.8, "HSE06": 22.6}, {"member": "n = 1 (Zr16Hf15GeO63)", "r²SCAN+rVV10": 23.9, "r²SCAN": 24.2, "PBEsol": 25.7, "LDA": 24.3, "HSE06": 23.1}, {"member": "n = 2 (Hf15Zr15Ge2O63)", "r²SCAN+rVV10": 24.0, "r²SCAN": 24.4, "PBEsol": 26.0, "LDA": 25.0, "HSE06": 23.4}], "agreement": {"margin": 0.2, "all methods": {"on_each_member's_sign": {"agree": 3, "disagree": 0}, "on_each_pair's_order": {"agree": 2, "disagree": 0, "too_close_to_tell": 1}}, "r²SCAN against r²SCAN+rVV10": {"on_each_member's_sign": {"agree": 3, "disagree": 0}, "on_each_pair's_order": {"agree": 2, "disagree": 0, "too_close_to_tell": 1}, "mean_difference": 0.467, "mean_absolute_difference_as_percent_of_the_mean_size": 2.0, "mean_absolute_difference_in_changes_between_members_as_percent_of_their_mean_size": 36.4}, "PBEsol against r²SCAN+rVV10": {"on_each_member's_sign": {"agree": 3, "disagree": 0}, "on_each_pair's_order": {"agree": 2, "disagree": 0, "too_close_to_tell": 1}, "mean_difference": 1.7, "mean_absolute_difference_as_percent_of_the_mean_size": 7.2, "mean_absolute_difference_in_changes_between_members_as_percent_of_their_mean_size": 63.6}, "LDA against r²SCAN+rVV10": {"on_each_member's_sign": {"agree": 3, "disagree": 0}, "on_each_pair's_order": {"agree": 2, "disagree": 0, "too_close_to_tell": 1}, "mean_difference": 0.433, "mean_absolute_difference_as_percent_of_the_mean_size": 2.1, "mean_absolute_difference_in_changes_between_members_as_percent_of_their_mean_size": 100.0}, "HSE06 against r²SCAN+rVV10": {"on_each_member's_sign": {"agree": 3, "disagree": 0}, "on_each_pair's_order": {"agree": 2, "disagree": 0, "too_close_to_tell": 1}, "mean_difference": -0.567, "mean_absolute_difference_as_percent_of_the_mean_size": 2.4, "mean_absolute_difference_in_changes_between_members_as_percent_of_their_mean_size": 45.5}}}, {"quantity": "the polar phase's e33, in C/m²", "methods_and_checks": ["DFT, for one domain at 0 K, from structures that the learned potential PET-MAD proposed. Each functional has its own relaxations. Signs are for an axis along the polarisation, as counted from the fluorite structure. This quantity wasn't checked against measurements in HfO2 or ZrO2."], "members": [{"member": "n = 0 (Hf16Zr16O63)", "r²SCAN+rVV10": -1.69, "r²SCAN": -1.53, "PBEsol": -1.61, "LDA": -1.8, "HSE06": -1.48}, {"member": "n = 1 (Zr16Hf15GeO63)", "r²SCAN+rVV10": -1.61, "r²SCAN": -1.44, "PBEsol": -1.52, "LDA": -1.63, "HSE06": -1.36}, {"member": "n = 2 (Hf15Zr15Ge2O63)", "r²SCAN+rVV10": -1.65, "r²SCAN": -1.49, "PBEsol": -1.59, "LDA": -1.74, "HSE06": -1.43}], "agreement": {"margin": 0.015, "all methods": {"on_each_member's_sign": {"agree": 3, "disagree": 0}, "on_each_pair's_order": {"agree": 3, "disagree": 0}}, "r²SCAN against r²SCAN+rVV10": {"on_each_member's_sign": {"agree": 3, "disagree": 0}, "on_each_pair's_order": {"agree": 3, "disagree": 0}, "mean_difference": 0.163, "mean_absolute_difference_as_percent_of_the_mean_size": 9.9, "mean_absolute_difference_in_changes_between_members_as_percent_of_their_mean_size": 12.5}, "PBEsol against r²SCAN+rVV10": {"on_each_member's_sign": {"agree": 3, "disagree": 0}, "on_each_pair's_order": {"agree": 3, "disagree": 0}, "mean_difference": 0.0767, "mean_absolute_difference_as_percent_of_the_mean_size": 4.6, "mean_absolute_difference_in_changes_between_members_as_percent_of_their_mean_size": 37.5}, "LDA against r²SCAN+rVV10": {"on_each_member's_sign": {"agree": 3, "disagree": 0}, "on_each_pair's_order": {"agree": 3, "disagree": 0}, "mean_difference": -0.0733, "mean_absolute_difference_as_percent_of_the_mean_size": 4.4, "mean_absolute_difference_in_changes_between_members_as_percent_of_their_mean_size": 112.5}, "HSE06 against r²SCAN+rVV10": {"on_each_member's_sign": {"agree": 3, "disagree": 0}, "on_each_pair's_order": {"agree": 3, "disagree": 0}, "mean_difference": 0.227, "mean_absolute_difference_as_percent_of_the_mean_size": 13.7, "mean_absolute_difference_in_changes_between_members_as_percent_of_their_mean_size": 50.0}}}, {"quantity": "the polar phase's d33 with its plane clamped, in pm/V", "methods_and_checks": ["DFT, for one domain at 0 K, from structures that the learned potential PET-MAD proposed. Each functional has its own relaxations. Signs are for an axis along the polarisation, as counted from the fluorite structure. This quantity wasn't checked against measurements in HfO2 or ZrO2."], "members": [{"member": "n = 0 (Hf16Zr16O63)", "r²SCAN+rVV10": -4.55, "r²SCAN": -4.04, "PBEsol": -4.49, "LDA": -4.93, "HSE06": -3.8}, {"member": "n = 1 (Zr16Hf15GeO63)", "r²SCAN+rVV10": -4.47, "r²SCAN": -3.96, "PBEsol": -4.31, "LDA": -4.44, "HSE06": -3.63}, {"member": "n = 2 (Hf15Zr15Ge2O63)", "r²SCAN+rVV10": -4.54, "r²SCAN": -4.09, "PBEsol": -4.52, "LDA": -4.75, "HSE06": -3.83}], "agreement": {"margin": 0.05, "all methods": {"on_each_member's_sign": {"agree": 3, "disagree": 0}, "on_each_pair's_order": {"agree": 2, "disagree": 0, "too_close_to_tell": 1}}, "r²SCAN against r²SCAN+rVV10": {"on_each_member's_sign": {"agree": 3, "disagree": 0}, "on_each_pair's_order": {"agree": 2, "disagree": 0, "too_close_to_tell": 1}, "mean_difference": 0.49, "mean_absolute_difference_as_percent_of_the_mean_size": 10.8, "mean_absolute_difference_in_changes_between_members_as_percent_of_their_mean_size": 75.0}, "PBEsol against r²SCAN+rVV10": {"on_each_member's_sign": {"agree": 3, "disagree": 0}, "on_each_pair's_order": {"agree": 2, "disagree": 0, "too_close_to_tell": 1}, "mean_difference": 0.08, "mean_absolute_difference_as_percent_of_the_mean_size": 1.8, "mean_absolute_difference_in_changes_between_members_as_percent_of_their_mean_size": 175.0}, "LDA against r²SCAN+rVV10": {"on_each_member's_sign": {"agree": 3, "disagree": 0}, "on_each_pair's_order": {"agree": 2, "disagree": 0, "too_close_to_tell": 1}, "mean_difference": -0.187, "mean_absolute_difference_as_percent_of_the_mean_size": 4.6, "mean_absolute_difference_in_changes_between_members_as_percent_of_their_mean_size": 512.5}, "HSE06 against r²SCAN+rVV10": {"on_each_member's_sign": {"agree": 3, "disagree": 0}, "on_each_pair's_order": {"agree": 2, "disagree": 0, "too_close_to_tell": 1}, "mean_difference": 0.767, "mean_absolute_difference_as_percent_of_the_mean_size": 17.0, "mean_absolute_difference_in_changes_between_members_as_percent_of_their_mean_size": 162.5}}}, {"quantity": "the tetragonal phase's mean static permittivity", "methods_and_checks": ["DFT, for one domain at 0 K, from structures that the learned potential PET-MAD proposed. Each functional has its own relaxations. Against measurements, the static permittivity of stress-free cells in r²SCAN+rVV10 had errors of −31 to +145% (8 values) in HfO2 and its alloys and −11 to +27% (6 values) in ZrO2 and its alloys."], "members": [{"member": "n = 0 (Hf16Zr16O63)", "r²SCAN+rVV10": 60.9, "r²SCAN": 78.0, "PBEsol": 65.3, "LDA": 47.8, "HSE06": 62.9}, {"member": "n = 1 (Zr16Hf15GeO63)", "note": "In r²SCAN+rVV10, r²SCAN and HSE06 the tetragonal cell has distorted with the cell's own period, and only 48 to 52% of the Hf and Zr that could have eight bonds keep them. That can halve its permittivity. The other methods are in a less distorted form. The tetragonal phase's atoms moved further after its cell was relaxed, which leaves a stress of 1.3 GPa in r²SCAN+rVV10.", "r²SCAN+rVV10": 35.4, "r²SCAN": 36.8, "PBEsol": 71.8, "LDA": 42.2, "HSE06": 33.6}, {"member": "n = 2 (Hf15Zr15Ge2O63)", "note": "In r²SCAN+rVV10, r²SCAN and HSE06 the tetragonal cell has distorted with the cell's own period, and only 38 to 69% of the Hf and Zr that could have eight bonds keep them. That can halve its permittivity. The other methods are in a less distorted form.", "r²SCAN+rVV10": 42.5, "r²SCAN": 52.5, "PBEsol": 48.3, "LDA": 41.9, "HSE06": 27.3}], "agreement": {"margin": 0.5, "all methods": {"on_each_member's_sign": {"agree": 3, "disagree": 0}, "on_each_pair's_order": {"agree": 1, "disagree": 2}}, "r²SCAN against r²SCAN+rVV10": {"on_each_member's_sign": {"agree": 3, "disagree": 0}, "on_each_pair's_order": {"agree": 3, "disagree": 0}, "mean_difference": 9.5, "mean_absolute_difference_as_percent_of_the_mean_size": 20.5, "mean_absolute_difference_in_changes_between_members_as_percent_of_their_mean_size": 61.6}, "PBEsol against r²SCAN+rVV10": {"on_each_member's_sign": {"agree": 3, "disagree": 0}, "on_each_pair's_order": {"agree": 1, "disagree": 2}, "mean_difference": 15.5, "mean_absolute_difference_as_percent_of_the_mean_size": 33.6, "mean_absolute_difference_in_changes_between_members_as_percent_of_their_mean_size": 125.5}, "LDA against r²SCAN+rVV10": {"on_each_member's_sign": {"agree": 3, "disagree": 0}, "on_each_pair's_order": {"agree": 2, "disagree": 0, "too_close_to_tell": 1}, "mean_difference": -2.3, "mean_absolute_difference_as_percent_of_the_mean_size": 14.8, "mean_absolute_difference_in_changes_between_members_as_percent_of_their_mean_size": 78.0}, "HSE06 against r²SCAN+rVV10": {"on_each_member's_sign": {"agree": 3, "disagree": 0}, "on_each_pair's_order": {"agree": 2, "disagree": 1}, "mean_difference": -5.0, "mean_absolute_difference_as_percent_of_the_mean_size": 13.7, "mean_absolute_difference_in_changes_between_members_as_percent_of_their_mean_size": 67.5}}}, {"quantity": "the monoclinic phase's mean static permittivity", "methods_and_checks": ["DFT, for one domain at 0 K, from structures that the learned potential PET-MAD proposed. Each functional has its own relaxations. Against measurements, the static permittivity of stress-free cells in r²SCAN+rVV10 had errors of −31 to +145% (8 values) in HfO2 and its alloys and −11 to +27% (6 values) in ZrO2 and its alloys."], "members": [{"member": "n = 0 (Hf16Zr16O63)", "r²SCAN+rVV10": 18.5, "r²SCAN": 18.8, "PBEsol": 19.4, "LDA": 18.5, "HSE06": 18.0}, {"member": "n = 1 (Zr16Hf15GeO63)", "r²SCAN+rVV10": 18.5, "r²SCAN": 18.9, "PBEsol": 19.6, "LDA": 18.7, "HSE06": 18.1}, {"member": "n = 2 (Hf15Zr15Ge2O63)", "r²SCAN+rVV10": 18.4, "r²SCAN": 18.7, "PBEsol": 19.4, "LDA": 18.5, "HSE06": 18.0}], "agreement": {"margin": 0.2, "all methods": {"on_each_member's_sign": {"agree": 3, "disagree": 0}, "on_each_pair's_order": {"agree": 0, "disagree": 0, "too_close_to_tell": 3}}, "r²SCAN against r²SCAN+rVV10": {"on_each_member's_sign": {"agree": 3, "disagree": 0}, "on_each_pair's_order": {"agree": 0, "disagree": 0, "too_close_to_tell": 3}, "mean_difference": 0.333, "mean_absolute_difference_as_percent_of_the_mean_size": 1.8, "mean_absolute_difference_in_changes_between_members_as_percent_of_their_mean_size": null}, "PBEsol against r²SCAN+rVV10": {"on_each_member's_sign": {"agree": 3, "disagree": 0}, "on_each_pair's_order": {"agree": 0, "disagree": 0, "too_close_to_tell": 3}, "mean_difference": 1.0, "mean_absolute_difference_as_percent_of_the_mean_size": 5.4, "mean_absolute_difference_in_changes_between_members_as_percent_of_their_mean_size": null}, "LDA against r²SCAN+rVV10": {"on_each_member's_sign": {"agree": 3, "disagree": 0}, "on_each_pair's_order": {"agree": 0, "disagree": 0, "too_close_to_tell": 3}, "mean_difference": 0.1, "mean_absolute_difference_as_percent_of_the_mean_size": 0.5, "mean_absolute_difference_in_changes_between_members_as_percent_of_their_mean_size": null}, "HSE06 against r²SCAN+rVV10": {"on_each_member's_sign": {"agree": 3, "disagree": 0}, "on_each_pair's_order": {"agree": 0, "disagree": 0, "too_close_to_tell": 3}, "mean_difference": -0.433, "mean_absolute_difference_as_percent_of_the_mean_size": 2.3, "mean_absolute_difference_in_changes_between_members_as_percent_of_their_mean_size": null}}}]}